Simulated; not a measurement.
{"property": "XPS core-level shifts at a defect", "host": "α-quartz SiO₂", "formula": "SiO2", "space_group": "P3_221", "defect": "an interstitial H", "symbol": "H_i(+1)", "charge": 1, "series": ["Core-level shifts of the host's atoms around an interstitial guest in α-quartz SiO₂"], "method": "Every value is calculated by DFT, and not measured, in the plane-wave PAW program VASP 6.6.1. The cell has 144 sites, on a lattice from r²SCAN in our DFT code, with one mean-value k-point, a cutoff of 410 eV and the PAW files H, O and Si_GW. The start is the lowest state of this charge in an earlier search of many sites, shapes and spins, in r²SCAN and HSE06. Its relaxation is in the meta-GGA r²SCAN, as a closed shell. That state's bonds, charges and core levels are used to choose at most three atoms, within 5.5 Å of the defect. On that structure, r²SCAN, the screened hybrid HSE06 and the GGA PBEsol give each one's binding energy as the difference of two total energies (ΔSCF), without and with a whole core hole. Its electron leaves the cell, the valence electrons relax, and the atoms and the other core electrons are held. The hole has no spin, and there is no spin–orbit coupling. Such an energy holds a constant of the PAW file, so only its shift is given, from a reference in the same supercell. Our own code aligns each cell with the perfect one by its far atoms' core levels, and takes out the potential of a charged defect's images, as Kumagai and Oba's point charges (Phys. Rev. B 89, 195205) in the crystal's calculated static permittivity. Bader charges are from critic2, with the smooth valence density summed in the whole density's basins, so they can differ from all-electron ones. The warm-ups start from neutral atoms' density, which in a charged cell draws a harmless warning from VASP's mixer (BRMIX).", "definitions": "A positive shift is to a higher binding energy. It's that between two peaks of one sample, with one Fermi level, in the limit of few defects. A defect that moves the Fermi level also moves all the peaks together, which isn't counted. A charged defect's own potential is counted, with no screening by free carriers or by a nearby defect of the other sign. The initial-state part is from the Kohn–Sham core level in the ground state, and the screening part is the rest, which is negative where the electrons screen the hole better than at the reference. The final state is the one that an SCF with a closed shell reached, and there are no satellites, widths or intensities. Few atoms lie beside a dilute defect, so a shift doesn't show that its peak could be seen. A small v is a vacancy.", "lab_check": "This method missed its lab check, whose mark was a mean miss of 25%. On 36 shifts of a host's atom with one or two known bonds changed, r²SCAN's mean miss was 0.63 eV, or 56% of the measured shifts' mean size (59% in HSE06 and 52% in PBEsol). Of the 34 that were measured at 0.3 eV or more, it gave 33 the right sign and 1 almost no shift, but it gave the smaller shift of Si–H in silicon the wrong sign. All are lines of O, C, Si, Ge or As, so no metal's line was checked, and none was measured at a lone defect in a bulk crystal. They are of the same bond at a surface, at an interface or in a film, where its strain, screening and charge differ. Our shift was too large in 13 of the 14 where our defect was charged (mostly O–H), and too small in 15 of the 22 where it was neutral. On 6 shifts between two forms of a guest, mostly in heavily doped or implanted samples, r²SCAN's mean miss was 2.55 eV (89%), with every sign right. Most of that miss is from two shifts in SiO₂ between forms of opposite charge, which it made about 2.5 times too large.", "known_error": "In our tests in r²SCAN, a cell about twice as large moved 35 shifts at 16 charged defects by a mean 0.02 eV (1.5% of their mean size) and at most 0.08, and 12 shifts at 6 neutral ones by a mean 0.04 eV (6%) and at most 0.15, at a deep defect in silicon. A cutoff of 600 eV with harder PAW files for the light elements moved 20 shifts by a mean 0.01 eV (0.7%). Like atoms' core levels in the perfect cells differ by up to 0.04 eV, and mostly by under 0.01, so a shift of under 0.1 eV means little. Searching 61 defects again, with three times the random moves, found a lower state at 7 of their 183 stable charges (4%).", "notes": ["H has no core level.", "In our tests on a few gas molecules, the frozen core of this PAW file for Si made Si 2p shifts about 10% larger than all-electron ΔSCF's in PySCF with bonds to F or Cl, and about 20% with bonds to O."], "lines": [{"line": "O 1s", "atom": "O2", "which": "an O that is bonded to H, and is on or near a site of its own, 1.0 Å from the nearest part of the defect", "neighbours_in_r²SCAN": "1 H at 1.00 Å and 2 Si at 1.75 to 1.76 Å", "Bader_charge_in_r²SCAN_e": -1.56, "against": "the line of O in the perfect crystal", "shift_eV": {"r²SCAN": 3.8, "HSE06": 3.85, "PBEsol": 3.65}, "agreement_between_methods": "The three methods agree on the sign. They span 0.20 eV, or 5% of their mean size.", "parts_in_r²SCAN_eV": {"initial_state": 3.71, "screening": 0.09}, "alignment_and_images_included_in_r²SCAN_eV": 0.74, "reference_sites_in_r²SCAN": [{"neighbours": "2 Si at 1.61 to 1.62 Å", "Bader_charge_e": -1.62}]}, {"line": "Si 2p", "atom": "Si5", "which": "of the Si at and around the defect, the one with the largest initial-state shift, which is on or near a site of its own, 2.3 Å from the nearest part of the defect", "neighbours_in_r²SCAN": "4 O at 1.58 to 1.76 Å", "Bader_charge_in_r²SCAN_e": 3.22, "against": "the line of Si in the perfect crystal", "shift_eV": {"r²SCAN": 1.72, "HSE06": 1.75, "PBEsol": 1.66}, "agreement_between_methods": "The three methods agree on the sign. They span 0.09 eV, or 5% of their mean size.", "parts_in_r²SCAN_eV": {"initial_state": 1.73, "screening": -0.01}, "alignment_and_images_included_in_r²SCAN_eV": 0.72, "reference_sites_in_r²SCAN": [{"neighbours": "4 O at 1.61 to 1.62 Å", "Bader_charge_e": 3.23}]}], "structure_in_r²SCAN": {"shape": "One H lies between the sites, with 1 O at 1.00 Å.", "largest_force_eV_per_Å": 0.02, "triplet_above_the_closed_shell_at_this_structure_and_k_point_eV": 6.79, "nearest_and_most_shifted_atoms": {"columns": "atom, x, y and z (Å from the defect's middle), Bader charge (e), and initial-state shift (eV; O 1s and Si 2p) from its own site in the perfect crystal, or for one of the defect's own atoms from its reference", "rows": ["H1 0.000 0.000 0.000 +0.73 –", "O2 -0.014 -0.998 -0.095 -1.56 +3.71", "O3 0.002 1.889 0.160 -1.61 +1.36", "Si4 -1.473 -1.525 -0.896 +3.22 +1.73", "Si5 1.115 -1.816 0.977 +3.22 +1.73", "O6 -1.932 -0.147 -1.553 -1.61 +1.27", "O7 1.234 -0.744 2.147 -1.61 +1.31", "O8 -1.986 0.995 1.519 -1.62 +0.88", "Si9 -1.411 2.353 0.867 +3.23 +0.95", "O10 1.162 1.554 -2.131 -1.62 +0.85", "Si11 1.035 2.604 -0.913 +3.23 +0.93", "O12 -2.389 -2.057 0.294 -1.61 +1.21", "O13 2.431 -2.074 0.132 -1.61 +1.27", "O14 3.033 -0.165 -1.562 -1.61 +0.79", "O15 -1.129 -2.649 -1.956 -1.61 +1.30", "O16 0.415 -3.167 1.430 -1.60 +1.31"]}, "primitive_cell_Å": ["4.9192 0.0000 0.0000", "-2.4596 4.2602 0.0000", "0.0000 0.0000 5.4160"], "supercell_matrix": [[-2, 1, 0], [-2, -3, 0], [2, 1, 2]], "nearest_image_Å": 13}, "run_times": ["r²SCAN relaxation in VASP, with core levels and a triplet's single point (145 atoms): 1,040 s on 16 vCPUs (AMD EPYC).", "r²SCAN relaxation of the perfect cell in VASP, with core levels and Bader charges (144 atoms): 271 s on 16 vCPUs (Intel Xeon).", "r²SCAN single point in VASP, and its Bader charges in critic2, 2 runs (144 to 145 atoms): 187 to 191 s each on 16 vCPUs (AMD EPYC).", "r²SCAN single points without a core hole and with each, in VASP, from a semilocal warm-up, 3 runs (144 to 145 atoms): 248 to 435 s each on 16 vCPUs (AMD EPYC, Intel Xeon).", "HSE06 single point without a core hole, in VASP, from a semilocal warm-up, 2 runs (144 to 145 atoms): 608 to 958 s each on 16 vCPUs (AMD EPYC).", "HSE06 single point with a core hole, in VASP, from a semilocal warm-up, 4 runs (144 to 145 atoms): 794 to 1,044 s each on 16 vCPUs (AMD EPYC, Intel Xeon).", "PBEsol single points without a core hole and with each, in VASP, from a semilocal warm-up, 3 runs (144 to 145 atoms): 152 to 252 s each on 16 vCPUs (AMD EPYC, Intel Xeon).", "PBEsol single point without a core hole, in VASP, from a semilocal warm-up (144 atoms): 74 s on 16 vCPUs (Intel Xeon)."]}